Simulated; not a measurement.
{"formula": "YCoB4", "space_group": "Pbam", "property": "Bader charges", "method": {"name": "r²SCAN, with Bader's analysis of the density", "program": "our DFT code", "known_error": "In our tests on over 100 crystals, our DFT code's and VASP's mean charges of an element differed by 0.01 e in the median, and by about 0.3 e at most, in perchlorates, where our DFT code's match a calculation with all the electrons."}, "notes": ["Sites are numbered by element in the order of the structure's list, and are given only where an element's atoms differ by 0.05 e or more.", "A Bader charge is not an oxidation state: in a salt it's usually smaller, and in an alloy it also counts how the atoms share the space.", "Our own script averages the atoms' charges, and gives any maximum of the density on a bond between two like atoms of a non-metal or metalloid to those atoms.", "Electrons between the atoms, as in an electride, count as an atom's unless the density has a maximum there.", "The remaining notes are on the crystal's structure and ground state.", "r²SCAN can give a metal moments that are too large, or that the real one lacks, and can choose the wrong order."], "structure": {"cell": {"a": 5.889, "b": 11.409, "c": 3.395}, "sites": [["Y", "4g", 0.1263, 0.1507, 0], ["Co", "4g", 0.1326, 0.4118, 0], ["B", "4h", 0.0233, 0.6902, 0.5], ["B", "4h", 0.1123, 0.5463, 0.5], ["B", "4h", 0.1392, 0.9674, 0.5], ["B", "4h", 0.2182, 0.8162, 0.5]], "relaxed_in": "r²SCAN", "starting_structure": "a calculated one from the Materials Project"}, "values": {"mean_charges_e": {"Y": 1.79, "Co": 0.31, "B": -0.52}, "charges_of_unlike_sites_e": {"B1": -0.53, "B2": -0.53, "B3": -0.49, "B4": -0.55}, "mean_basin_volumes_Å3": {"Y": 12.2, "Co": 10.1, "B": 8.7}}, "ground_state": {"method": "r²SCAN", "program": "our DFT code", "energy_above_hull_meV_per_atom": 0, "magnetic_order": "antiferromagnetic"}, "run_times": {"this_property": ["Our DFT code, r²SCAN single point with Bader charges (48 atoms, 180 k-points, spin-polarised): 1.8 min on 16 vCPUs (AMD EPYC)."]}}